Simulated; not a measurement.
{"formula": "C16H22N2O5", "space_group": "P1", "property": "electric field gradients and quadrupole couplings", "method": {"name": "r²SCAN+rVV10", "program": "dft", "known_error": "In our tests on 74 crystals, 83 quadrupole couplings of various elements lay typically 10% from the measured ones, and within 25% four times in five, though small ones can be far off."}, "notes": ["The gradients are for atoms at rest. Vzz is the tensor's principal value of largest size. A coupling is the size of eQVzz/h, for the isotope's tabulated quadrupole moment Q (Stone, IAEA, INDC(NDS)-0833, 2021). A site's number counts its element's sites in the structure's order.", "Our tests had no ²H, and no ¹⁴N in a molecule. Where water or a CH₃, NH₃ or NH₄ group turns, a measured coupling is an average, and can be far smaller.", "The remaining notes are on the crystal's structure and ground state.", "In a crystal of molecules, the gap in r²SCAN+rVV10 was typically 35 to 45% narrower than by G₀W₀ in our tests."], "caution": "Some of these results are doubtful; see the notes after them.", "structure": {"cell": {"a": 5.023, "b": 5.454, "c": 13.994, "alpha": 83.19, "beta": 81.6, "gamma": 88.49}, "sites": [["C", "1a", 0, 0, 0], ["C", "1a", 0.0244, 0.2075, 0.585], ["C", "1a", 0.1021, 0.7877, 0.6678], ["C", "1a", 0.1159, 0.5329, 0.3961], ["C", "1a", 0.1689, 0.7305, 0.3236], ["C", "1a", 0.1942, 0.4654, 0.7947], ["C", "1a", 0.2145, 0.1618, 0.9373], ["C", "1a", 0.3246, 0.341, 0.9967], ["C", "1a", 0.3988, 0.7219, 0.2445], ["C", "1a", 0.4325, 0.0012, 0.8889], ["C", "1a", 0.7386, 0.4704, 0.171], ["C", "1a", 0.7186, 0.7468, 0.4637], ["C", "1a", 0.7732, 0.9432, 0.391], ["C", "1a", 0.8931, 0.5431, 0.4677], ["C", "1a", 0.914, 1.0105, 0.665], ["C", "1a", 1.0006, 0.9381, 0.3217], ["H", "1a", 0.0499, 0.0904, 0.2654], ["H", "1a", 0.1188, 0.7064, 0.5992], ["H", "1a", 0.0834, 0.9092, 0.063], ["H", "1a", 0.2463, 0.3729, 0.397], ["H", "1a", 0.168, 0.472, 0.0208], ["H", "1a", 0.3027, 0.8465, 0.6753], ["H", "1a", 0.3549, 0.9057, 0.8347], ["H", "1a", 0.3901, 0.2371, 0.0608], ["H", "1a", 0.4945, 0.4429, 0.9543], ["H", "1a", 0.4928, 0.8616, 0.9444], ["H", "1a", 0.6078, 0.1077, 0.8552], ["H", "1a", 0.5418, 0.7514, 0.5181], ["H", "1a", 0.6895, 0.5601, 0.102], ["H", "1a", 0.6378, 0.1012, 0.3891], ["H", "1a", 0.6392, 0.3157, 0.5686], ["H", "1a", 0.7105, 0.9599, 0.6565], ["H", "1a", 0.7626, 0.2724, 0.1695], ["H", "1a", 0.8156, 0.5652, 0.7669], ["H", "1a", 0.9203, 0.5519, 0.1873], ["H", "1a", 0.8241, 0.1078, 0.0256], ["H", "1a", 0.8992, 0.0899, 0.7339], ["H", "1a", 0.9363, 0.8593, 0.9589], ["O", "1a", 0.0656, 0.3016, 0.8647], ["O", "1a", 0.2687, 0.2377, 0.5617], ["O", "1a", 0.4392, 0.4855, 0.7741], ["O", "1a", 0.465, 0.8918, 0.1818], ["O", "1a", 0.521, 0.5, 0.2477], ["N", "1a", 0.8369, 0.3495, 0.5433], ["N", "1a", 1.0141, 0.6072, 0.7498]], "relaxed_in": "r²SCAN+rVV10", "starting_structure": "a measured one from the Crystallography Open Database"}, "values": {"sites": {"C1": {"Vzz_1e21_V_per_m2": 0.62, "asymmetry": 0.35}, "C2": {"Vzz_1e21_V_per_m2": 3.63, "asymmetry": 0.56}, "C3": {"Vzz_1e21_V_per_m2": 2.83, "asymmetry": 0.47}, "C4": {"Vzz_1e21_V_per_m2": 2.94, "asymmetry": 0.21}, "C5": {"Vzz_1e21_V_per_m2": 2.12, "asymmetry": 0.77}, "C6": {"Vzz_1e21_V_per_m2": -2.25, "asymmetry": 0.95}, "C7": {"Vzz_1e21_V_per_m2": 5.03, "asymmetry": 0.04}, "C8": {"Vzz_1e21_V_per_m2": 0.71, "asymmetry": 0.42}, "C9": {"Vzz_1e21_V_per_m2": -3.42, "asymmetry": 0.92}, "C10": {"Vzz_1e21_V_per_m2": 0.81, "asymmetry": 0.71}, "C11": {"Vzz_1e21_V_per_m2": 4.92, "asymmetry": 0.1}, "C12": {"Vzz_1e21_V_per_m2": 2.79, "asymmetry": 0.2}, "C13": {"Vzz_1e21_V_per_m2": 3.04, "asymmetry": 0.06}, "C14": {"Vzz_1e21_V_per_m2": -2.9, "asymmetry": 0.12}, "C15": {"Vzz_1e21_V_per_m2": 0.74, "asymmetry": 0.92}, "C16": {"Vzz_1e21_V_per_m2": 3.07, "asymmetry": 0.1}, "H1": {"Vzz_1e21_V_per_m2": 2.9, "asymmetry": 0.05, "isotope": "2H", "quadrupole_coupling_size_MHz": 0.2, "highest_NQR_line_MHz": 0.152}, "H2": {"Vzz_1e21_V_per_m2": 2.65, "asymmetry": 0.05, "isotope": "2H", "quadrupole_coupling_size_MHz": 0.183, "highest_NQR_line_MHz": 0.14}, "H3": {"Vzz_1e21_V_per_m2": 2.79, "asymmetry": 0.03, "isotope": "2H", "quadrupole_coupling_size_MHz": 0.193, "highest_NQR_line_MHz": 0.146}, "H4": {"Vzz_1e21_V_per_m2": 2.94, "asymmetry": 0.06, "isotope": "2H", "quadrupole_coupling_size_MHz": 0.203, "highest_NQR_line_MHz": 0.155}, "H5": {"Vzz_1e21_V_per_m2": 2.82, "asymmetry": 0.03, "isotope": "2H", "quadrupole_coupling_size_MHz": 0.195, "highest_NQR_line_MHz": 0.148}, "H6": {"Vzz_1e21_V_per_m2": 2.77, "asymmetry": 0.04, "isotope": "2H", "quadrupole_coupling_size_MHz": 0.191, "highest_NQR_line_MHz": 0.145}, "H7": {"Vzz_1e21_V_per_m2": 2.83, "asymmetry": 0.02, "isotope": "2H", "quadrupole_coupling_size_MHz": 0.196, "highest_NQR_line_MHz": 0.148}, "H8": {"Vzz_1e21_V_per_m2": 2.73, "asymmetry": 0.03, "isotope": "2H", "quadrupole_coupling_size_MHz": 0.189, "highest_NQR_line_MHz": 0.143}, "H9": {"Vzz_1e21_V_per_m2": 2.8, "asymmetry": 0.03, "isotope": "2H", "quadrupole_coupling_size_MHz": 0.194, "highest_NQR_line_MHz": 0.147}, "H10": {"Vzz_1e21_V_per_m2": 2.83, "asymmetry": 0.03, "isotope": "2H", "quadrupole_coupling_size_MHz": 0.196, "highest_NQR_line_MHz": 0.148}, "H11": {"Vzz_1e21_V_per_m2": 2.86, "asymmetry": 0.04, "isotope": "2H", "quadrupole_coupling_size_MHz": 0.198, "highest_NQR_line_MHz": 0.15}, "H12": {"Vzz_1e21_V_per_m2": 2.87, "asymmetry": 0.06, "isotope": "2H", "quadrupole_coupling_size_MHz": 0.198, "highest_NQR_line_MHz": 0.152}, "H13": {"Vzz_1e21_V_per_m2": 2.75, "asymmetry": 0.1, "isotope": "2H", "quadrupole_coupling_size_MHz": 0.19, "highest_NQR_line_MHz": 0.147}, "H14": {"Vzz_1e21_V_per_m2": 2.87, "asymmetry": 0.05, "isotope": "2H", "quadrupole_coupling_size_MHz": 0.199, "highest_NQR_line_MHz": 0.152}, "H15": {"Vzz_1e21_V_per_m2": 3.18, "asymmetry": 0.21, "isotope": "2H", "quadrupole_coupling_size_MHz": 0.22, "highest_NQR_line_MHz": 0.176}, "H16": {"Vzz_1e21_V_per_m2": 2.75, "asymmetry": 0.05, "isotope": "2H", "quadrupole_coupling_size_MHz": 0.19, "highest_NQR_line_MHz": 0.145}, "H17": {"Vzz_1e21_V_per_m2": 2.75, "asymmetry": 0.08, "isotope": "2H", "quadrupole_coupling_size_MHz": 0.19, "highest_NQR_line_MHz": 0.146}, "H18": {"Vzz_1e21_V_per_m2": 3.25, "asymmetry": 0.2, "isotope": "2H", "quadrupole_coupling_size_MHz": 0.224, "highest_NQR_line_MHz": 0.179}, "H19": {"Vzz_1e21_V_per_m2": 2.76, "asymmetry": 0.09, "isotope": "2H", "quadrupole_coupling_size_MHz": 0.191, "highest_NQR_line_MHz": 0.147}, "H20": {"Vzz_1e21_V_per_m2": 2.85, "asymmetry": 0.02, "isotope": "2H", "quadrupole_coupling_size_MHz": 0.197, "highest_NQR_line_MHz": 0.149}, "H21": {"Vzz_1e21_V_per_m2": 2.68, "asymmetry": 0.02, "isotope": "2H", "quadrupole_coupling_size_MHz": 0.185, "highest_NQR_line_MHz": 0.14}, "H22": {"Vzz_1e21_V_per_m2": 2.79, "asymmetry": 0.03, "isotope": "2H", "quadrupole_coupling_size_MHz": 0.193, "highest_NQR_line_MHz": 0.146}, "O1": {"Vzz_1e21_V_per_m2": 16.4, "asymmetry": 0.55, "isotope": "17O", "quadrupole_coupling_size_MHz": 10.2, "highest_NQR_line_MHz": 2.89}, "O2": {"Vzz_1e21_V_per_m2": -15.1, "asymmetry": 0.27, "isotope": "17O", "quadrupole_coupling_size_MHz": 9.36, "highest_NQR_line_MHz": 2.77}, "O3": {"Vzz_1e21_V_per_m2": -13.2, "asymmetry": 0.62, "isotope": "17O", "quadrupole_coupling_size_MHz": 8.14, "highest_NQR_line_MHz": 2.29}, "O4": {"Vzz_1e21_V_per_m2": -14.8, "asymmetry": 0.02, "isotope": "17O", "quadrupole_coupling_size_MHz": 9.14, "highest_NQR_line_MHz": 2.74}, "O5": {"Vzz_1e21_V_per_m2": 15.7, "asymmetry": 0.35, "isotope": "17O", "quadrupole_coupling_size_MHz": 9.73, "highest_NQR_line_MHz": 2.85}, "N1": {"Vzz_1e21_V_per_m2": -7.24, "asymmetry": 0.35, "Vzz_axis": "at 90° to the line to its nearest atom, an H", "isotope": "14N", "quadrupole_coupling_size_MHz": 3.58, "highest_NQR_line_MHz": 3.0}, "N2": {"Vzz_1e21_V_per_m2": -8.92, "asymmetry": 0.26, "Vzz_axis": "at 86° to the line to its nearest atom, an H", "isotope": "14N", "quadrupole_coupling_size_MHz": 4.41, "highest_NQR_line_MHz": 3.59}}}, "ground_state": {"method": "r²SCAN+rVV10", "program": "dft", "energy_above_hull_meV_per_atom": 141, "magnetic_order": "none"}, "notes_on_the_results": {"notes": ["By Löwdin's projections, N1's p orbital along the axis of Vzz holds 1.59 electrons, and the two across it 1.24 each on average; N2's p orbital along the axis of Vzz holds 1.66 electrons, and the two across it 1.23 each on average. These counts move charge from anions to cations, so they compare only between sites with like neighbours, and to about 0.03 electron. In our tests such counts followed large changes of a gradient, but not always those of about 10%.", "Where the asymmetry is near 1, Vzz's sign and axis say little.", "The remaining notes are on the crystal's structure and ground state.", "Its volume ends 11% smaller and its cell's c ends 6% shorter than in the measured structure from which it began. The calculation leaves out thermal and zero-point expansion."]}, "run_times": {"this_property": ["r²SCAN+rVV10 single point with electric field gradients (45 atoms, 120 k-points): 50 s on 16 vCPUs (Intel Xeon).", "r²SCAN+rVV10 single point (45 atoms, 120 k-points): 26 s on 16 vCPUs (AMD EPYC).", "Together these used 20 vCPU-minutes."]}}